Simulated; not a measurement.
{"formula": "Fe5Si3", "space_group": "P6_3/mcm", "property": "Bader charges", "method": {"name": "r²SCAN, with Bader's analysis of the density", "program": "our DFT code", "known_error": "In our tests on over 100 crystals, our DFT code's and VASP's mean charges of an element differed by 0.01 e in the median, and by about 0.3 e at most, in perchlorates, where our DFT code's match a calculation with all the electrons."}, "notes": ["Sites are numbered by element in the order of the structure's list, and are given only where an element's atoms differ by 0.05 e or more.", "A range is over the atoms of one site, which the magnetic order or its distortion makes unlike.", "A Bader charge is not an oxidation state: in a salt it's usually smaller, and in an alloy it also counts how the atoms share the space.", "Our own script averages the atoms' charges, and gives any maximum of the density on a bond between two like atoms of a non-metal or metalloid to those atoms.", "Electrons between the atoms, as in an electride, count as an atom's unless the density has a maximum there.", "The remaining notes are on the crystal's structure and ground state.", "r²SCAN puts the magnetic metals Cr, Fe and Co too low in energy beside many of their compounds, so one that has been made can seem unstable, most of all where that element is among its competing phases.", "r²SCAN can give a metal moments that are too large, or that the real one lacks, and can choose the wrong order."], "caution": "The crystal's structure or ground state is in some doubt; see the notes after the results.", "values": {"mean_charges_e": {"Fe": 0.06, "Si": -0.1}, "charges_of_unlike_sites_e": {"Fe1": -0.14, "Fe2": {"from": 0.1, "to": 0.24}, "Si": {"from": -0.12, "to": -0.06}}, "mean_basin_volumes_Å3": {"Fe": 11.0, "Si": 12.0}}, "structure": {"cell": {"a": 6.72, "c": 4.67}, "sites": [["Fe", "4d", "1/3", "2/3", 0], ["Fe", "6g", 0.2345, 0, 0.25], ["Si", "6g", 0.6012, 0, 0.25]], "relaxed_in": "r²SCAN", "starting_structure": "a measured one from the Crystallography Open Database"}, "ground_state": {"method": "r²SCAN", "program": "our DFT code", "energy_above_hull_meV_per_atom": 6, "magnetic_order": "antiferromagnetic"}, "notes_on_the_results": {"notes": ["The remaining notes are on the crystal's structure and ground state.", "In its magnetic order, a distortion strains the crystal by up to 1.2% and shifts atoms by up to 0.09 Å, which is averaged out in the structure that is given."]}, "run_times": {"this_property": ["Our DFT code, r²SCAN single point with Bader charges (32 atoms, 352 k-points, spin-polarised): 2.0 min on 16 vCPUs (AMD EPYC)."]}}